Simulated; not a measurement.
{"formula": "MgSnAsP", "space_group": "I2_12_12_1", "property": "electronic permittivity and Born charges", "method": {"name": "HSE06 perturbation theory, with the ions held, on the structure from r²SCAN+rVV10", "program": "dft", "known_error": "In our tests of HSE06 on 19 crystals without moments, the electronic permittivity was typically 2% from the measured one, and at worst 35% too low."}, "notes": ["Those differ slightly, which adds to the error of any difference between the runs, and can by itself fail a check.", "The structure's stability wasn't tested in HSE06.", "The values leave out spin–orbit coupling.", "The remaining notes are on the crystal's structure and ground state.", "The gap in r²SCAN+rVV10 is typically 20 to 30% too narrow, by our tests."], "caution": "Some of these results are doubtful; see the notes after them.", "structure": {"cell": {"a": 5.934, "b": 6.011, "c": 11.674}, "sites": [["Mg", "4c", 0, 0.25, 0.1169], ["Sn", "4c", 0, 0.25, 0.6235], ["As", "4a", 0.7562, 0, 0.25], ["P", "4b", 0.25, 0.9916, 0]], "relaxed_in": "r²SCAN+rVV10", "starting_structure": "a calculated one from the Open Quantum Materials Database"}, "values": {"electronic_permittivity": null, "refractive_index": null, "principal_refractive_indices": null, "birefringence": null, "reflectance_below_the_gap": null, "electronic_polarisability_Å3_per_formula_unit": null, "electronic_permittivity_tensor": null, "born_charges_e": null}, "ground_state": {"method": "r²SCAN+rVV10", "program": "dft", "energy_above_hull_meV_per_atom": 3, "magnetic_order": "none"}, "notes_on_the_results": {"notes": ["The numbers that follow are only as calculated, and are too unsure to count as results. The response to a field didn't converge with the k-points of our usual mesh, nor with those of a finer one.", "Electronic permittivity ε∞, with the ions held: 8.21 along a, 8.19 along b and 8.73 along c, with a mean of 8.38. Well below the gap and above the vibrations, the mean gives a refractive index of 2.894, and the birefringence is 0.093.", "Born charges in e, as means over directions: Mg +1.88 (principal values +1.63, +1.98 and +2.03), Sn +2.52, As −2.02, P −2.38.", "Where the gap without exact exchange is narrow or closed, as it is here, HSE06's electronic permittivity can be far off."]}, "run_times": {"this_property": ["HSE06 single point (8 atoms, 36 k-points): 14 s on 16 vCPUs (AMD EPYC).", "HSE06 DFPT permittivity and Born charges with their ground state (8 atoms, 36 k-points): 10 min on 16 vCPUs (AMD EPYC).", "HSE06 DFPT permittivity and Born charges with their ground state (8 atoms, 147 k-points): 31 min on 32 vCPUs (AMD EPYC).", "r²SCAN DFPT permittivity and Born charges with their ground state (8 atoms, 36 k-points): 2.1 min on 4 vCPUs (AMD EPYC).", "r²SCAN DFPT permittivity and Born charges with their ground state, 2 runs (8 atoms): 24 s (147 k-points) and 61 s (135 k-points, 540-point k-mesh for the density and further k-points of its own for the field's response) on 16 vCPUs (AMD EPYC).", "Together these used 20 vCPU-hours."]}}